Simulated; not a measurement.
{"material": "amorphous Hf₆₃Si₃₇ oxide", "family": "amorphous high-κ oxides", "design": {"base": "Hf", "second": "Si", "second_percent": 37, "third": null, "third_percent": 0, "fourth": null, "fourth_percent": 0, "nitrogen": 0}, "nominal_atomic_percent": {"Hf": 21.0, "O": 66.67, "Si": 12.33}, "method": "The learned potential PET-MAD-S 1.6 cooled 6 melts of about 100 atoms (starting temperature 4000 to 4500 K) at 87 to 99 K/ps, with its pressure corrected to DFT's, to 45% of their starting temperature, and then to 300 K in a few ps. r²SCAN+rVV10 then relaxed each glass's atoms and volume at 0 K. Springs kept the hot anions from pairing. So fast a quench leaves more disorder than a real glass has, and the composition may really crystallise or unmix. VASP then calculated the cells in r²SCAN+rVV10 at one k-point, without spin. A cell counts as relaxed if no force is over 0.15 eV/Å. A learned potential proposes how the ions follow a strain or a field, and directions in which it slides are pinned. That can leave one cell's modulus a fifth too high. The moduli are Voigt's averages, an upper bound. Neighbours are counted within 1.32 times the cation's usual distance to its three nearest anions, and their means are over the cations. The mean bond length averages each kind of bond's median. The formation energy is from the elements' crystals and molecules, whose runs had their own cutoff and k-meshes, with no correction. The electrons' responses are plain r²SCAN's. The spectrum is of independent electrons on a finer mesh, with the empty bands raised by HSE06's shift. Tauc's line is fitted where α is 30,000 to 200,000 per cm, and no gap is given where it ends well below the cells' lowest transitions. The index is at 633 nm, from ε∞ in a finite field, with that spectrum's dispersion.", "check_against_measurements": {"summary": "Against measurements on dense films and bulk glasses of oxides and oxynitrides, this method's mean error, and its root-mean-square error in a change, were: density 1% low and 5% (45 cases); Young's modulus 18% low and 21% (29 cases); index 1% high and 3% (34 cases); dielectric constant κ 3% low and 37% (76 cases); Tauc gap 13% low and 23% (31 cases, and 1 with no value). Over amorphous materials of all sorts, they were 1% high and 2% for 50 bond lengths, and 1% high and 13% for 53 coordination numbers. No formation energy or thermal conductivity was compared.", "properties": {"density": {"bar": "met", "least_change_taken_as_resolved": "12%"}, "Young's modulus": {"bar": "missed, with an error in a change of 21% (23% among films), against a bar of 11% and 64% for predicting no change", "least_change_taken_as_resolved": "26%"}, "refractive index": {"bar": "missed, with an error in a change of 4.1% among films, against a bar of 3.5% and 19% for predicting no change", "least_change_taken_as_resolved": "7%"}, "dielectric constant κ": {"bar": "missed, with an error in a change of 37% (45% among films), against a bar of 15% and 90% for predicting no change", "least_change_taken_as_resolved": "57%"}, "Tauc gap": {"bar": "missed, with an error in a change of 23%, against a bar of 9% and 39% for predicting no change", "least_change_taken_as_resolved": "26%"}, "mean bond length": {"bar": "missed, with an error in a change of 2.7% among films, against a bar of 2% and 22% for predicting no change", "least_change_taken_as_resolved": "4%"}, "mean coordination number": {"bar": "missed, with an error in a change of 13% (15% among films), against a bar of 10% and 69% for predicting no change", "least_change_taken_as_resolved": "17%"}}}, "density_g_per_cm3": {"mean": 6.676, "standard_error": 0.121, "cells": 6}, "youngs_modulus_gpa": {"mean": 110.186, "standard_error": 5.124, "cells": 6}, "refractive_index": {"mean": 1.859, "standard_error": 0.021, "cells": 4}, "static_dielectric_constant": {"mean": 11.704, "standard_error": 0.875, "cells": 4}, "tauc_gap_ev": {"mean": 5.725, "standard_error": 0.027, "cells": 4}, "mean_coordination": {"mean": 5.4, "standard_error": 0.044, "cells": 6}, "mean_bond_length_angstrom": {"mean": 1.971, "standard_error": 0.005, "cells": 6}, "formation_energy_ev_per_atom": {"mean": -3.401, "standard_error": 0.004, "cells": 6}, "reuss_lower_bound_on_youngs_modulus_gpa": 93.116, "neighbours": {"Hf": {"O": {"number": 6.175, "median_distance_angstrom": 2.104}}, "O": {"Hf": {"number": 1.945, "median_distance_angstrom": 2.104}, "Si": {"number": 0.755, "median_distance_angstrom": 1.629}}, "Si": {"O": {"number": 4.081, "median_distance_angstrom": 1.629}}}, "spectrum": {"note": "Near and below the gap it includes the defect states that so fast a quench leaves.", "photon_energy_ev": [4.7, 5.2, 5.7, 6.2, 6.7, 7.2, 7.7, 8.2, 8.7], "epsilon_2": [0.0, 0.004, 0.027, 0.204, 0.782, 1.745, 2.914, 3.536, 3.755]}, "notes_on_the_results": {"remarks": ["HSE06's highest filled and lowest empty levels at Γ, which may be a defect's, lie 5.75, 5.25, 5.46, 5.02 eV apart in the cells. It puts the six levels on each side of the gap 1.13 eV further apart, on average, than r²SCAN does.", "Tauc's line is fitted to the cells' mean r²SCAN spectrum of independent electrons, raised by that much, where α is 30,000 to 200,000 cm⁻¹. α first reaches 10,000 cm⁻¹ at 5.95 eV and 100,000 cm⁻¹ at 6.65 eV.", "The cells' own indices are 1.860, 1.865, 1.803, 1.907, and those cells' mean density is 6.594 g/cm³."]}, "run_times": ["melt and quench on the learned potential PET-MAD-S 1.6 (with VASP's single points, to correct its pressure), 6 runs (99 to 102 atoms): 6,212 to 6,735 s each on 4 vCPUs (AMD EPYC).", "r²SCAN+rVV10 relaxation in VASP, 6 runs (99 to 102 atoms): 261 to 898 s each on 16 vCPUs (AMD EPYC, Intel Xeon).", "r²SCAN response to a field in VASP, 4 runs (99 to 102 atoms): 1,062 to 1,777 s each on 16 vCPUs (AMD EPYC).", "r²SCAN+rVV10 force constants in VASP, 4 runs (99 to 102 atoms): 595 to 859 s each on 16 vCPUs (AMD EPYC, Intel Xeon).", "r²SCAN+rVV10 elastic constants in VASP, 6 runs (99 to 102 atoms): 763 to 1,126 s each on 16 vCPUs (AMD EPYC, Intel Xeon).", "HSE06 levels in VASP, 4 runs (99 to 102 atoms): 181 to 323 s each on 16 vCPUs (AMD EPYC).", "r²SCAN optical spectrum in VASP, 4 runs (99 to 102 atoms): 579 to 737 s each on 16 vCPUs (AMD EPYC)."]}